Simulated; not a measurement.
{"material": "amorphous SiO₂/largely crystalline HfO₂ with an oxide layer of 50% B and 50% Dy", "family": "dipole layers between amorphous silica and largely crystalline hafnia", "design": {"dopant": "B", "codopant": "Dy", "share": 50}, "added_cations_1e14_per_cm2": {"B": 3.63, "Dy": 3.63}, "method": "Learned potentials made this structure. NEP89 quenched the two films, and PET-MAD relaxed them, and then, with every mass set to 25 u, melted the middle of the stack at 5000 K, held it at 3200 K for 4.5 ps, cooled it to 1400 K in 9 ps and then to 100 K, and relaxed it. r²SCAN in our DFT code at 500 eV (PAW, Γ point, dipole correction) then relaxed it for up to 12 steps, towards 0.12 eV/Å. Atoms tagged 0 stayed where the potentials put them, and those tagged 2 moved as one body. The undoped stacks' and crystalline oxides' values were calculated beforehand in our DFT code, with the same PAW files. A threshold shift is the vacuum step of a blank, which is the same stack with a layer of HfO₂, less this stack's. The learned potential is poor for open 4f shells, so it melted Y in place of Dy, and only the DFT relaxation tells the two apart. There Dy is trivalent, with its 4f electrons held in the core, so their levels are left out of the gap.", "check_against_measurements": "This method missed its check: for six elements, differences between mean shifts were 0.32 V off, where 0.25 was allowed and predicting no change gives 0.44. That supports a large change's direction, and not its size. The other quantities are unchecked. No measured shift was compared for B. Measured with Dy alone, in other stacks: about −0.25 V from a 1 nm cap, of which an unknown share reached the interface (Van Elshocht et al., Journal of Vacuum Science and Technology B 27, 209, 2009).", "limits": "There is no silicon channel, gate metal or fixed charge, and the layer was put at the interface by hand. The potentials have no explicit long-range electrostatics. PET-MAD's energies favour large dipoles more than r²SCAN's do, so it probably exaggerates differences between layers. The slab's free faces can set its gap. The melt's height is fixed by an assumed volume for each oxide, which the added thickness mostly repeats.", "note": "This is one small glass. Its step scatters from glass to glass by 0.6 to 1.2 V, depending on the layer, so only the mean of many is a prediction. A state's shares are as our DFT code divides it among the atoms, and another division would give other shares.", "caution": "Some of these results are doubtful; see the notes after them.", "zero_of_the_shifts": "The blank only adds HfO₂ to HfO₂, which should shift nothing, yet its vacuum step lies 0.26 ± 0.05 V from that of the stack with no layer, for an unknown cause. So the zero of these shifts is unsure by about that much, and those from the blank were mostly more negative than the measured ones.", "threshold_shift_of_all_cells_V": {"mean": -0.361, "standard_error": 0.077, "cells": 128, "mean_from_the_stack_with_no_layer": -0.097}, "r2SCAN": {"vacuum_step_hafnia_less_silica_eV": -1.563, "slab_gap_eV": 4.049, "highest_filled_state_shares": {"Si": 0.07, "O": 0.93, "Hf": 0.0, "B": 0.0, "Dy": 0.0}, "lowest_empty_state_shares": {"Si": 0.0, "O": 0.4, "Hf": 0.6, "B": 0.0, "Dy": 0.0}, "threshold_shift_V": 0.17, "largest_force_left_eV_per_angstrom": 0.502, "dopants": {"B": {"effective_coordination_number": 2.99, "oxygen_bond_angstrom": 1.361, "share_of_its_oxygens_on_Si": 0.5, "share_of_its_oxygens_on_Hf": 0.25}, "Dy": {"effective_coordination_number": 5.16, "oxygen_bond_angstrom": 2.254, "share_of_its_oxygens_on_Si": 0.12, "share_of_its_oxygens_on_Hf": 0.69}}, "Si_O_Si_bridges": 43, "oxygens_on_one_Si": 9, "O_O_bonds": 0}, "structure_from_the_learned_potentials": {"cell_angstrom": [10.5, 10.5, 29.0], "elements": "Si O O O O O O O O O Si Si O Si O O O O O Si O O Si Si Si O O Si O O O O O Si Si Si Si O O O Si O Si O O Si O Si O O O O O O O Si Si O O Si O Si Si O O Si O O O O O Si Hf Hf O Hf Hf O O O Hf O Hf O O O O O O O O O O O Hf Hf O O O O O O O O O O O Hf O O O Hf O Hf Hf O Hf O O Hf O Hf Hf O O Hf O O Hf O O Hf Hf O Hf O O O Hf O Hf O O Hf O B O B O O Dy O Dy O O O O O B Dy O O Dy B", "tags": "01001000000011111010000110011010001111010101011010101011001001100001111011121212221222222221112211222112122112121211121212221112211121211112122111111111111111111111", "positions_angstrom": [[1.001, 0.464, 6.335], [0.513, 10.495, 13.143], [0.733, 9.462, 5.708], [10.414, 1.648, 5.993], [2.817, 9.319, 12.535], [9.079, 9.995, 8.672], [3.467, 5.588, 7.547], [7.79, 6.24, 5.347], [2.524, 7.428, 5.722], [0.857, 7.606, 7.66], [3.625, 1.691, 6.798], [9.263, 5.832, 5.929], [9.185, 1.882, 12.652], [4.283, 9.758, 12.047], [6.627, 1.451, 12.278], [7.566, 3.955, 12.234], [9.734, 6.259, 12.644], [1.061, 4.887, 7.896], [0.925, 8.219, 14.208], [0.24, 6.236, 8.289], [2.949, 3.075, 7.285], [9.174, 3.035, 8.026], [0.988, 7.881, 6.057], [6.936, 5.0, 11.16], [2.418, 4.504, 12.871], [4.939, 6.402, 5.398], [7.831, 2.153, 5.969], [9.931, 0.996, 13.787], [0.087, 6.322, 9.908], [4.55, 7.909, 7.479], [4.807, 2.178, 10.046], [6.599, 3.22, 8.026], [0.977, 0.293, 7.941], [2.572, 4.368, 8.159], [7.883, 2.391, 11.873], [10.468, 0.144, 9.174], [0.365, 6.535, 11.539], [7.419, 8.966, 10.523], [10.41, 6.859, 5.337], [5.339, 8.504, 12.172], [3.802, 6.824, 6.514], [8.021, 2.311, 10.24], [9.294, 2.764, 6.403], [5.391, 4.582, 10.867], [5.089, 1.95, 6.131], [6.351, 7.854, 11.088], [3.02, 4.12, 9.663], [7.906, 3.385, 9.004], [0.092, 2.027, 14.858], [3.947, 0.714, 8.032], [4.701, 0.417, 13.106], [9.305, 6.053, 7.554], [0.323, 0.58, 10.573], [6.349, 5.993, 7.509], [1.644, 5.537, 11.894], [4.169, 3.547, 10.652], [7.565, 9.588, 9.003], [6.233, 4.165, 5.572], [0.74, 8.139, 11.598], [6.339, 5.727, 5.902], [6.504, 0.295, 8.777], [4.954, 0.715, 9.326], [1.23, 9.063, 12.846], [2.498, 0.951, 5.887], [7.126, 8.416, 7.984], [6.422, 2.822, 6.439], [9.533, 4.225, 5.677], [7.781, 4.817, 9.763], [5.571, 7.274, 9.782], [3.344, 3.428, 12.044], [4.422, 10.185, 10.466], [5.906, 7.376, 8.214], [1.9, 2.687, 19.542], [8.919, 2.919, 19.492], [0.154, 1.572, 19.876], [8.895, 6.967, 23.234], [5.402, 7.909, 19.566], [1.891, 8.221, 21.65], [7.094, 1.584, 19.629], [1.894, 0.246, 21.845], [3.644, 9.633, 22.134], [5.393, 8.221, 21.652], [7.072, 5.378, 17.942], [0.147, 5.817, 23.658], [3.643, 3.01, 23.605], [8.894, 5.494, 21.848], [0.144, 8.257, 23.607], [5.392, 2.971, 21.649], [7.14, 3.009, 23.604], [7.143, 8.26, 23.61], [3.645, 0.57, 23.658], [1.871, 1.21, 17.952], [3.738, 4.112, 19.963], [7.033, 10.23, 16.167], [3.644, 4.382, 22.134], [0.144, 9.632, 22.136], [2.02, 4.034, 18.036], [3.925, 7.027, 15.352], [0.144, 3.009, 23.603], [7.143, 0.57, 23.663], [1.894, 2.972, 21.649], [7.186, 9.358, 20.019], [0.157, 4.067, 19.938], [3.644, 5.819, 23.661], [2.142, 6.57, 17.79], [8.893, 8.221, 21.652], [5.396, 0.246, 21.844], [0.107, 0.205, 18.453], [7.324, 6.854, 19.328], [5.393, 5.496, 21.845], [1.635, 9.189, 18.004], [7.143, 9.632, 22.138], [1.442, 3.652, 13.827], [1.895, 6.966, 23.232], [5.389, 2.659, 19.541], [5.27, 6.626, 17.886], [7.249, 0.112, 18.227], [8.893, 0.245, 21.849], [8.948, 9.35, 18.065], [5.394, 1.717, 23.232], [7.129, 4.105, 19.951], [8.894, 1.718, 23.234], [5.393, 6.967, 23.234], [7.142, 5.82, 23.658], [3.698, 9.57, 16.37], [3.578, 10.475, 18.168], [8.972, 1.409, 17.986], [0.144, 0.57, 23.659], [1.895, 1.719, 23.232], [3.62, 9.294, 19.87], [0.152, 9.347, 20.049], [1.837, 7.837, 19.515], [7.142, 4.383, 22.133], [3.657, 1.569, 19.736], [0.145, 4.383, 22.133], [5.201, 1.331, 17.733], [5.484, 3.957, 17.864], [3.473, 5.337, 13.783], [8.948, 8.047, 19.59], [1.896, 5.497, 21.842], [0.319, 5.256, 17.605], [3.64, 8.26, 23.604], [8.893, 2.971, 21.65], [3.674, 5.319, 18.286], [10.464, 6.807, 16.396], [0.607, 3.311, 14.879], [0.325, 4.168, 15.88], [7.884, 9.83, 15.154], [7.696, 8.546, 14.714], [0.028, 6.815, 19.279], [5.71, 8.186, 16.092], [7.016, 6.517, 11.736], [4.699, 2.717, 16.086], [7.377, 6.239, 16.207], [3.809, 4.766, 16.076], [8.905, 4.443, 18.007], [3.629, 6.78, 19.803], [8.836, 0.158, 14.641], [3.743, 5.7, 15.067], [9.184, 6.877, 14.667], [5.585, 9.246, 18.105], [5.632, 2.21, 14.332], [2.03, 8.064, 16.057], [5.666, 1.39, 13.259]]}, "structure_after_r2SCAN": {"cell_angstrom": [10.5, 10.5, 29.0], "elements": "Si O O O O O O O O O Si Si O Si O O O O O Si O O Si Si Si O O Si O O O O O Si Si Si Si O O O Si O Si O O Si O Si O O O O O O O Si Si O O Si O Si Si O O Si O O O O O Si Hf Hf O Hf Hf O O O Hf O Hf O O O O O O O O O O O Hf Hf O O O O O O O O O O O Hf O O O Hf O Hf Hf O Hf O O Hf O Hf Hf O O Hf O O Hf O O Hf Hf O Hf O O O Hf O Hf O O Hf O B O B O O Dy O Dy O O O O O B Dy O O Dy B", "tags": "01001000000011111010000110011010001111010101011010101011001001100001111011121212221222222221112211222112122112121211121212221112211121211112122111111111111111111111", "positions_angstrom": [[1.001, 0.464, 6.335], [0.916, 10.608, 12.716], [0.733, 9.462, 5.708], [10.414, 1.648, 5.993], [3.06, 9.128, 12.511], [9.079, 9.995, 8.672], [3.467, 5.588, 7.547], [7.79, 6.24, 5.347], [2.524, 7.428, 5.722], [0.857, 7.606, 7.66], [3.625, 1.691, 6.798], [9.263, 5.832, 5.929], [9.407, 2.018, 12.535], [4.456, 9.71, 11.988], [6.863, 1.358, 12.366], [7.615, 3.926, 12.233], [9.973, 6.216, 12.556], [1.061, 4.887, 7.896], [1.113, 8.385, 14.128], [0.24, 6.236, 8.289], [2.949, 3.075, 7.285], [9.174, 3.035, 8.026], [0.988, 7.881, 6.057], [7.013, 4.969, 11.151], [2.464, 4.549, 12.707], [4.939, 6.402, 5.398], [7.831, 2.153, 5.969], [10.291, 1.013, 13.43], [0.082, 6.344, 9.876], [4.55, 7.909, 7.479], [4.854, 2.131, 10.07], [6.599, 3.22, 8.026], [0.977, 0.293, 7.941], [2.572, 4.368, 8.159], [8.004, 2.385, 11.856], [10.397, 0.301, 9.117], [0.534, 6.561, 11.427], [7.517, 8.942, 10.504], [10.41, 6.859, 5.337], [5.541, 8.51, 12.185], [3.802, 6.824, 6.514], [7.985, 2.302, 10.221], [9.294, 2.764, 6.403], [5.472, 4.563, 10.822], [5.089, 1.95, 6.131], [6.48, 7.817, 11.075], [3.093, 4.099, 9.635], [7.906, 3.385, 9.004], [0.497, 1.871, 14.617], [3.947, 0.714, 8.032], [4.789, 0.443, 12.96], [9.305, 6.053, 7.554], [0.175, 1.028, 10.413], [6.349, 5.993, 7.509], [1.871, 5.636, 11.669], [4.247, 3.531, 10.614], [7.565, 9.588, 9.003], [6.233, 4.165, 5.572], [0.891, 8.169, 11.491], [6.339, 5.727, 5.902], [6.504, 0.295, 8.777], [4.967, 0.693, 9.308], [1.453, 9.09, 12.699], [2.498, 0.951, 5.887], [7.126, 8.416, 7.984], [6.422, 2.822, 6.439], [9.533, 4.225, 5.677], [7.85, 4.819, 9.751], [5.628, 7.27, 9.797], [3.443, 3.444, 12.017], [4.481, 10.098, 10.404], [5.906, 7.376, 8.214], [2.732, 2.55, 19.162], [9.694, 2.792, 19.078], [0.977, 1.46, 19.436], [9.703, 6.842, 22.836], [6.21, 7.803, 19.194], [2.699, 8.096, 21.252], [7.887, 1.483, 19.217], [2.702, 0.121, 21.446], [4.452, 9.508, 21.735], [6.202, 8.096, 21.254], [7.811, 5.245, 17.595], [0.955, 5.692, 23.26], [4.452, 2.885, 23.207], [9.702, 5.369, 21.45], [0.952, 8.132, 23.208], [6.2, 2.845, 21.25], [7.948, 2.884, 23.206], [7.951, 8.134, 23.211], [4.453, 0.445, 23.26], [2.736, 1.121, 17.48], [4.523, 3.998, 19.623], [7.634, 10.22, 15.823], [4.452, 4.257, 21.735], [0.952, 9.507, 21.738], [2.981, 3.835, 17.614], [4.552, 6.99, 14.943], [0.953, 2.884, 23.205], [7.951, 0.445, 23.265], [2.702, 2.847, 21.25], [8.0, 9.254, 19.615], [1.005, 3.964, 19.468], [4.453, 5.694, 23.263], [2.903, 6.45, 17.464], [9.701, 8.096, 21.254], [6.204, 0.12, 21.446], [0.912, 0.104, 18.016], [8.107, 6.743, 18.961], [6.201, 5.371, 21.447], [2.375, 9.068, 17.603], [7.952, 9.507, 21.74], [1.29, 3.75, 13.455], [2.704, 6.841, 22.834], [6.164, 2.544, 19.158], [6.039, 6.556, 17.523], [8.033, 0.018, 17.822], [9.701, 0.12, 21.451], [9.734, 9.239, 17.624], [6.203, 1.592, 22.834], [7.904, 3.98, 19.565], [9.702, 1.592, 22.835], [6.202, 6.842, 22.836], [7.95, 5.695, 23.26], [4.42, 9.406, 16.021], [4.401, 10.327, 17.8], [9.761, 1.296, 17.592], [0.953, 0.444, 23.261], [2.703, 1.594, 22.834], [4.383, 9.171, 19.498], [0.931, 9.26, 19.64], [2.615, 7.738, 19.14], [7.951, 4.258, 21.735], [4.431, 1.432, 19.416], [0.953, 4.257, 21.735], [5.897, 1.256, 17.397], [6.164, 3.874, 17.534], [3.372, 5.369, 13.762], [9.735, 7.948, 19.184], [2.705, 5.372, 21.444], [1.13, 5.078, 17.35], [4.448, 8.135, 23.206], [9.701, 2.846, 21.252], [4.481, 5.261, 17.976], [11.239, 6.552, 16.081], [0.962, 3.162, 14.654], [1.114, 3.799, 15.823], [8.353, 9.756, 14.757], [8.106, 8.462, 14.397], [0.806, 6.713, 18.953], [6.299, 8.098, 15.746], [7.123, 6.48, 11.722], [4.745, 2.635, 16.028], [8.13, 6.169, 15.927], [4.564, 4.785, 15.755], [9.649, 4.333, 17.67], [4.427, 6.684, 19.472], [9.301, -0.021, 14.141], [4.218, 5.674, 14.792], [9.726, 6.926, 14.538], [6.333, 9.17, 17.764], [5.641, 2.204, 14.244], [2.647, 7.935, 15.674], [5.777, 1.371, 13.207]]}, "notes_on_the_results": {"known_limit": "Where our DFT code holds a lanthanide's 4f shell in the core, it uses pslibrary's PAW files with an added f projector. That projector was set by agreement with VASP, so a repeat in VASP isn't wholly independent. "}, "run_times": ["melt and quench of 2 cells with the learned potential PET-MAD, 64 runs (164 atoms): 2,063 to 5,415 s each on 4 vCPUs (AMD EPYC, Intel Xeon).", "r²SCAN relaxation in our DFT code, 128 runs (164 atoms): 121 to 945 s each on 16 vCPUs (AMD EPYC, Intel Xeon).", "HSE06 single point in our DFT code, 4 runs (164 atoms): 488 to 1,310 s each on 16 vCPUs (AMD EPYC, Intel Xeon)."]}